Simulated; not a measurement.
{"formula": "Ti6IrPd", "space_group": "I4/mmm", "property": "orbital make-up of the electronic states", "method": {"name": "r²SCAN, with Löwdin's projections of the states", "program": "our DFT code", "known_error": "In our tests on 61 crystals, our DFT code and VASP agreed within 0.05 eV on a centre and 1 point on a share nine times in ten, but another choice of orbitals often changes a share by 10 to 60% of itself, and typically moves a centre by 0.1 eV, or by 0.3 for an early metal's d and 0.7 for a metal's p."}, "notes": ["Our DFT code projects the states on free atoms' orbitals, made orthogonal by Löwdin's method, and our own script averages over energy, so counts and shares are approximate.", "A shell's centre is the mean energy of the middle 80% of its filled states, over all its element's atoms, and its marks are the means around their 10% and 90% points. Its count includes its share of the bonds, so a formally empty shell has one too.", "Energies are from the Fermi level, and states are counted down to −12 eV, or −17 for Ti 3d. A shell may have gaps between its marks, so its centre is a mean and needn't be a level. Weight in a distant band can pull a mark far out, and the centre too.", "Densities of states are of both spins, and are converged to about 5%, except beside narrow peaks and in dips. Those at the Fermi level are averaged over about 0.1 eV, so beside a steep edge they take in its tail.", "The rest of the states lies in shells that aren't named, such as most elements' outer s, or in no orbital, as between the atoms. Most metals' empty p shells aren't projected on, so their neighbours' counts and shares take in part of that weight.", "These states are calculated without spin–orbit coupling, which would split Ir 5d."], "caution": "The crystal's structure or ground state is in some doubt; see the notes after the results.", "structure": {"cell": {"a": 4.378, "c": 13.344}, "sites": [["Ti", "4e", 0, 0, 0.2487], ["Ti", "8g", 0, 0.5, 0.1185], ["Ir", "2a", 0, 0, 0], ["Pd", "2b", 0, 0, 0.5]], "relaxed_in": "r²SCAN", "starting_structure": "a calculated one from the Alexandria database"}, "values": {"filled_shells": {"Ti 3d": {"electrons_per_atom": 2.9, "centre_eV": -1.33, "lower_mark_eV": -3.9, "upper_mark_eV": -0.2}, "Ir 5d": {"electrons_per_atom": 8.0, "centre_eV": -3.46, "lower_mark_eV": -4.8, "upper_mark_eV": -1.9}, "Pd 4d": {"electrons_per_atom": 9.2, "centre_eV": -4.15, "lower_mark_eV": -5.0, "upper_mark_eV": -2.3}}, "states_at_the_fermi_level_per_eV_per_atom": 1.02, "mean_states_per_eV_per_atom_in_ranges_from_the_fermi_level": {"−1.5 to 0 eV": 1.2, "−0.3 to 0 eV": 1.34, "0 to 0.3 eV": 0.93, "0 to 1.5 eV": 1.08}, "shares_at_the_fermi_level_percent": {"Ti 3d": 82, "Ir 5d": 3, "Pd 4d": 2, "the rest": 13}, "states_at_the_fermi_level_per_eV_per_atom_of_its_element": {"Ti 3d": 1.11, "Ir 5d": 0.27, "Pd 4d": 0.19}}, "ground_state": {"method": "r²SCAN", "program": "our DFT code", "energy_above_hull_meV_per_atom": 55, "magnetic_order": "none"}, "notes_on_the_results": {"notes": ["Within 1.5 eV of the Fermi level the density of states, per eV and atom and averaged over about 0.1 eV, is highest (1.67) at −0.95 eV. It stays above half of that from −1.28 to +0.28 eV. Within 1.5 eV of the Fermi level it is lowest (0.52) at the lower end of that range.", "The remaining notes are on the crystal's structure and ground state.", "Another structure of this formula, one from OQMD in space group Pm-3, lies 54 meV per atom below the crystal."]}, "run_times": {"this_property": ["Our DFT code, r²SCAN single point with density of states (8 atoms, 9×9×9 k-mesh, 16×16×16 k-mesh for the density of states): 14 s on 16 vCPUs (AMD EPYC)."]}}